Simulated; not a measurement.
{"formula": "C26H32F2S2", "space_group": "P-1", "property": "band gap", "method": {"name": "HSE06, without phonons or spin–orbit coupling, but for the values that name the coupling", "program": "dft", "known_error": ""}, "notes": ["Coordinates of k are in the reciprocal axes of the conventional cell."], "structure": {"cell": {"a": 4.644, "b": 8.149, "c": 15.025, "alpha": 79.32, "beta": 83.35, "gamma": 77.2}, "sites": [["C", "2i", 0.002, 0.3398, 0.4824], ["C", "2i", 0.0196, 0.2963, 0.2089], ["C", "2i", 0.0576, 0.7609, 0.0387], ["C", "2i", 0.0365, 0.1974, 0.7952], ["C", "2i", 0.0834, 0.2532, 0.0453], ["C", "2i", 0.1357, 0.7139, 0.8732], ["C", "2i", 0.1709, 0.2073, 0.8818], ["C", "2i", 0.1875, 0.4385, 0.4325], ["C", "2i", 0.1953, 0.6024, 0.4467], ["C", "2i", 0.2635, 0.1881, 0.7159], ["C", "2i", 0.3855, 0.7083, 0.3925], ["C", "2i", 0.3663, 0.05, 0.6726], ["C", "2i", 0.4053, 0.3252, 0.6782], ["H", "2i", 0.0137, 0.2146, 0.4657], ["H", "2i", 0.072, 0.9117, 0.1942], ["H", "2i", 0.1377, 0.6887, 0.2204], ["H", "2i", 0.1367, 0.4021, 0.1946], ["H", "2i", 0.1345, 0.6855, 0.7314], ["H", "2i", 0.183, 0.8635, 0.0227], ["H", "2i", 0.1842, 0.1795, 0.2275], ["H", "2i", 0.2203, 0.6431, 0.0588], ["H", "2i", 0.21, 0.3553, 0.0283], ["H", "2i", 0.2468, 0.1354, 0.0647], ["H", "2i", 0.2634, 0.8152, 0.8563], ["H", "2i", 0.2977, 0.5952, 0.8915], ["H", "2i", 0.2967, 0.3096, 0.8673], ["H", "2i", 0.297, 0.9293, 0.6854], ["H", "2i", 0.3331, 0.0891, 0.9011], ["H", "2i", 0.3524, 0.4455, 0.7026], ["S", "2i", 0.3662, 0.9133, 0.4126], ["F", "2i", 0.3719, 0.3697, 0.3662]], "relaxed_in": "r²SCAN+rVV10", "starting_structure": "a measured one from the Crystallography Open Database"}, "values": {"band_gap_eV": 2.98, "gap_type": "direct", "valence_top_at": "zone-boundary point k = (0.5, 0, 0)", "conduction_bottom_at": "zone-boundary point k = (0.5, 0, 0)", "least_direct_gap_eV": 2.98, "band_gap_with_spin_orbit_eV": 2.98}, "ground_state": {"method": "r²SCAN+rVV10", "program": "dft", "energy_above_hull_meV_per_atom": 114, "band_gap_eV": 2.4, "magnetic_order": "none"}, "notes_on_the_results": {"notes": ["The valence bands are as high at the zone-boundary point k = (0.5, 0, 0.5), to within 0.01 eV.", "Spin–orbit coupling doesn't change the gap in r²SCAN on this structure, and so is taken not to change HSE06's.", "The remaining notes are on the crystal's structure and ground state.", "Its volume ends 5% smaller than in the measured structure from which it began. The calculation leaves out thermal and zero-point expansion."]}, "run_times": {"this_property": ["HSE06 single point with band energies (62 atoms, 24 k-points, bands at 4 k-points): 57 s on 32 vCPUs (Intel Xeon).", "r²SCAN single point, 2 runs (62 atoms): 8 s (24 k-points) and 22 s (80 k-points) on 16 vCPUs.", "r²SCAN single point with band energies, 2 runs (62 atoms, 24 k-points): 14 s (bands at 45 k-points) and 20 s (bands at 76 k-points) on 16 vCPUs (AMD EPYC).", "r²SCAN+SOC single point with band energies (62 atoms, 24 k-points, with a search for the band edges over many further k-points): 20 s on 16 vCPUs (AMD EPYC).", "Together these used 53 vCPU-minutes.", "Of these, the runs added for a study of the band edges with spin–orbit coupling (methods run: r²SCAN, r²SCAN+SOC) used 22 vCPU-minutes.", "A calculation may also rest on runs that weren't added for it."]}}